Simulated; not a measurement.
{"formula": "YB4", "space_group": "P4/mbm", "property": "relaxed structure and ground state", "method": {"name": "r²SCAN+rVV10", "program": "dft", "in_general": "The crystal is relaxed with density functional theory in a plane-wave PAW code, using r²SCAN+rVV10, with spin. That is r²SCAN, a meta-GGA functional, with the nonlocal rVV10 term for dispersion forces. DFT starts from a learned potential's guess (PET-MAD or PET-OMat) where that lies near the starting structure, and from the starting structure too where the guess goes far. A few collinear magnetic orders are tried wherever a moment survives, and the relaxation keeps the starting symmetry unless such an order lowers it. All this is at 0 K, for perfectly ordered crystals, without zero-point energy, spin–orbit coupling or a Hubbard U."}, "values": {"volume_Å3_per_atom": 10.09, "density_g_per_cm3": 4.35, "formation_energy_eV_per_atom": -0.672, "cohesive_energy_eV_per_atom": 6.58, "band_gap_eV": 0.0, "magnetic_order": "none"}, "structure": {"cell": {"a": 7.095, "c": 4.011}, "sites": [["Y", "4g", 0.1821, 0.6821, 0], ["B", "4e", 0, 0, 0.2031], ["B", "4h", 0.4128, 0.9128, 0.5], ["B", "8j", 0.0386, 0.1759, 0.5]], "relaxed_in": "r²SCAN+rVV10", "starting_structure": "a calculated one from the Materials Project", "before_relaxation": {"space_group": "P4/mbm", "cell": {"a": 7.104, "c": 4.019}, "sites": [["Y", "4g", 0.1823, 0.6823, 0], ["B", "4e", 0, 0, 0.203], ["B", "4h", 0.4128, 0.9128, 0.5], ["B", "8j", 0.0383, 0.1758, 0.5]]}}, "notes_on_the_results": {"notes": ["Relaxed YB₄: space group P4/mbm, 20 atoms in the primitive cell, 10.09 Å³ per atom, 4.35 g/cm³", "Neighbours: Y has 18 B at 2.72 to 3.06 Å and 5 Y (1 at 3.65 and 4 at 3.68 Å). B1 has 5 B (1 at 1.63 and 4 at 1.75 Å) and 4 Y at 2.72 Å. B2 has 3 B (2 at 1.72 and 1 at 1.75 Å) and 6 Y (4 at 2.85 and 2 at 3.06 Å). B3 has 5 B (1 at 1.72, 2 at 1.75 and 2 at 1.81 Å) and 4 Y (2 at 2.74 and 2 at 2.82 Å).", "Formation energy: −0.672 eV per atom, from hcp Y (space group P6_3/mmc, ferromagnetic in r²SCAN+rVV10, unlike the real metal; the moments lower it by about 40 meV per atom) and α-rhombohedral B (space group R-3m).", "Cohesive energy: 6.58 eV per atom, from free atoms. The elements' own are Y 4.34, B 6.30. The calculated values leave out spin–orbit coupling, which lowers the cohesive energy of this crystal by 0.01 eV per atom, to 6.57. That estimate has only the changes in the elements' own cohesive energies.", "Magnetism: no moments survive from a start with parallel spins.", "Band gap (r²SCAN+rVV10): none, so it is a metal. Its electrons could fill whole bands, but these overlap the next by at least 0.80 eV. The density of states at the Fermi level, averaged over about 0.1 eV, is 0.10 per eV per atom."]}, "run_times": {"this_calculation": ["r²SCAN+rVV10 single point, 2 runs (20 atoms): 8 s (48 k-points, spin-polarised) and 9 s (160 k-points, light settings) on 4 vCPUs.", "r²SCAN+rVV10 single point, 2 runs (20 atoms): 4 s (160 k-points, spin-polarised, light settings) and 5 s (432 k-points) on 16 vCPUs (AMD EPYC).", "r²SCAN+rVV10 relaxation (20 atoms, 180 k-points, 6 steps): 8 s on 16 vCPUs (Intel Xeon).", "r²SCAN+rVV10 single point with band energies (20 atoms, 216 k-points, bands at 115 k-points): 9 s on 16 vCPUs (Intel Xeon).", "Together these used 8.1 vCPU-minutes."]}}